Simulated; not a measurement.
{"series": "dissociative adsorption, as the face changes (reaction: PH₃(g) → PH₂* + H*; crystal: diamond; cover of the other sites: H)", "what_changes": "the face", "about": "These values are gathered from the members' own records, and the series may have further members that aren't given here. A pair of members is compared in the methods that have both. The methods disagree on it if two put it in opposite orders, each by more than any stated margin, and it's otherwise too close to tell if one is within that margin. Signs are counted likewise. A percentage is null where the mean size is within the margin. Agreement between methods doesn't show that they're right.", "quantities": [{"quantity": "the barrier from the lowest earlier minimum on the surface to the saddle, in eV", "methods_and_checks": [{"for": ["(001)-2×1, at the two atoms of one dimer (bare C and bare C)"], "about": "Plane-wave PAW DFT on slabs in the DFT code, with no zero-point terms. A learned potential proposed the structures, r²SCAN+rVV10 converged them, and any other method is a single point on those. This sort of step missed our check against measurements. Against 3 measured activation energies of hydrides' and HCl's sticking on Si(001) and Ge(001), with zero-point terms added and the lowest of our mechanisms for each, r²SCAN+rVV10 was off by 0.33 eV on average (98% of their mean size), and too low in each. On the same structures the error was 0.26 eV (77%) in HSE06-D3(BJ), 0.21 eV (62%) in rev-vdW-DF2, 0.19 eV (57%) in RPBE. An apparent activation energy of sticking is only a rough measure of the saddle's energy from the gas. RPBE has no dispersion term, so can put a state that dispersion binds, as it does a large adsorbed molecule, far too high. The methods' agreement is therefore also counted without it. A value “on a cluster” is a hybrid's on the slab, corrected to the named method on a cluster that is cut from it, and so isn't independent of that hybrid's."}, {"for": ["(110), at two bonded surface atoms (bare C and bare C)", "(111), at two neighbouring top atoms (bare C and bare C)"], "about": "Plane-wave PAW DFT on slabs in the DFT code, with no zero-point terms. A learned potential proposed the structures, r²SCAN+rVV10 converged them, and any other method is a single point on those. This sort of step missed our check against measurements. Against 3 measured activation energies of hydrides' and HCl's sticking on Si(001) and Ge(001), with zero-point terms added and the lowest of our mechanisms for each, r²SCAN+rVV10 was off by 0.33 eV on average (98% of their mean size), and too low in each. On the same structures the error was 0.26 eV (77%) in HSE06-D3(BJ), 0.21 eV (62%) in rev-vdW-DF2, 0.19 eV (57%) in RPBE. An apparent activation energy of sticking is only a rough measure of the saddle's energy from the gas. RPBE has no dispersion term, so can put a state that dispersion binds, as it does a large adsorbed molecule, far too high. The methods' agreement is therefore also counted without it."}], "members": [{"member": "(001)-2×1, at the two atoms of one dimer (bare C and bare C)", "note": "Its own record lists a doubt.", "r²SCAN+rVV10": 0.24, "HSE06-D3(BJ)": 0.34, "rev-vdW-DF2": 0.28, "RPBE": 0.41}, {"member": "(110), at two bonded surface atoms (bare C and bare C)", "r²SCAN+rVV10": 0.24, "HSE06-D3(BJ)": 0.3, "rev-vdW-DF2": 0.3, "RPBE": 0.41}, {"member": "(111), at two neighbouring top atoms (bare C and bare C)", "note": "Its own record lists a doubt. The program warned of one of its states in rev-vdW-DF2 and RPBE.", "r²SCAN+rVV10": 0.03, "HSE06-D3(BJ)": 0.05, "rev-vdW-DF2": -0.02, "RPBE": 0.06, "ωB97M-V": 0.14}], "agreement": {"margin": 0.03, "all methods but RPBE": {"on_each_member's_sign": {"agree": 2, "disagree": 0, "too_close_to_tell": 1}, "on_each_pair's_order": {"agree": 2, "disagree": 0, "too_close_to_tell": 1}}, "all methods": {"on_each_member's_sign": {"agree": 2, "disagree": 0, "too_close_to_tell": 1}, "on_each_pair's_order": {"agree": 2, "disagree": 0, "too_close_to_tell": 1}}, "HSE06-D3(BJ) against r²SCAN+rVV10": {"on_each_member's_sign": {"agree": 2, "disagree": 0, "too_close_to_tell": 1}, "on_each_pair's_order": {"agree": 2, "disagree": 0, "too_close_to_tell": 1}, "mean_difference": 0.06, "mean_absolute_difference_as_percent_of_the_mean_size": 35.3, "mean_absolute_difference_in_changes_between_members_as_percent_of_their_mean_size": 38.1}, "rev-vdW-DF2 against r²SCAN+rVV10": {"on_each_member's_sign": {"agree": 2, "disagree": 0, "too_close_to_tell": 1}, "on_each_pair's_order": {"agree": 2, "disagree": 0, "too_close_to_tell": 1}, "mean_difference": 0.0167, "mean_absolute_difference_as_percent_of_the_mean_size": 29.4, "mean_absolute_difference_in_changes_between_members_as_percent_of_their_mean_size": 52.4}, "RPBE against r²SCAN+rVV10": {"on_each_member's_sign": {"agree": 2, "disagree": 0, "too_close_to_tell": 1}, "on_each_pair's_order": {"agree": 2, "disagree": 0, "too_close_to_tell": 1}, "mean_difference": 0.123, "mean_absolute_difference_as_percent_of_the_mean_size": 72.5, "mean_absolute_difference_in_changes_between_members_as_percent_of_their_mean_size": 66.7}}}, {"quantity": "the largest rise on the whole way from the reactants to the products, any desorption included, in eV", "methods_and_checks": [{"for": ["(001)-2×1, at the two atoms of one dimer (bare C and bare C)"], "about": "Plane-wave PAW DFT on slabs in the DFT code, with no zero-point terms. A learned potential proposed the structures, r²SCAN+rVV10 converged them, and any other method is a single point on those. This sort of step missed our check against measurements. Against 3 measured activation energies of hydrides' and HCl's sticking on Si(001) and Ge(001), with zero-point terms added and the lowest of our mechanisms for each, r²SCAN+rVV10 was off by 0.33 eV on average (98% of their mean size), and too low in each. On the same structures the error was 0.26 eV (77%) in HSE06-D3(BJ), 0.21 eV (62%) in rev-vdW-DF2, 0.19 eV (57%) in RPBE. An apparent activation energy of sticking is only a rough measure of the saddle's energy from the gas. RPBE has no dispersion term, so can put a state that dispersion binds, as it does a large adsorbed molecule, far too high. The methods' agreement is therefore also counted without it. A value “on a cluster” is a hybrid's on the slab, corrected to the named method on a cluster that is cut from it, and so isn't independent of that hybrid's."}, {"for": ["(110), at two bonded surface atoms (bare C and bare C)", "(111), at two neighbouring top atoms (bare C and bare C)"], "about": "Plane-wave PAW DFT on slabs in the DFT code, with no zero-point terms. A learned potential proposed the structures, r²SCAN+rVV10 converged them, and any other method is a single point on those. This sort of step missed our check against measurements. Against 3 measured activation energies of hydrides' and HCl's sticking on Si(001) and Ge(001), with zero-point terms added and the lowest of our mechanisms for each, r²SCAN+rVV10 was off by 0.33 eV on average (98% of their mean size), and too low in each. On the same structures the error was 0.26 eV (77%) in HSE06-D3(BJ), 0.21 eV (62%) in rev-vdW-DF2, 0.19 eV (57%) in RPBE. An apparent activation energy of sticking is only a rough measure of the saddle's energy from the gas. RPBE has no dispersion term, so can put a state that dispersion binds, as it does a large adsorbed molecule, far too high. The methods' agreement is therefore also counted without it."}], "members": [{"member": "(001)-2×1, at the two atoms of one dimer (bare C and bare C)", "note": "Its own record lists a doubt.", "r²SCAN+rVV10": 0.24, "HSE06-D3(BJ)": 0.34, "rev-vdW-DF2": 0.28, "RPBE": 0.51}, {"member": "(110), at two bonded surface atoms (bare C and bare C)", "r²SCAN+rVV10": 0.24, "HSE06-D3(BJ)": 0.3, "rev-vdW-DF2": 0.3, "RPBE": 0.5}, {"member": "(111), at two neighbouring top atoms (bare C and bare C)", "note": "Its own record lists a doubt. The program warned of one of its states in rev-vdW-DF2 and RPBE.", "r²SCAN+rVV10": 0.03, "HSE06-D3(BJ)": 0.05, "rev-vdW-DF2": 0.0, "RPBE": 0.17, "ωB97M-V": 0.14}], "agreement": {"margin": 0.03, "all methods but RPBE": {"on_each_member's_sign": {"agree": 2, "disagree": 0, "too_close_to_tell": 1}, "on_each_pair's_order": {"agree": 2, "disagree": 0, "too_close_to_tell": 1}}, "all methods": {"on_each_member's_sign": {"agree": 2, "disagree": 0, "too_close_to_tell": 1}, "on_each_pair's_order": {"agree": 2, "disagree": 0, "too_close_to_tell": 1}}, "HSE06-D3(BJ) against r²SCAN+rVV10": {"on_each_member's_sign": {"agree": 2, "disagree": 0, "too_close_to_tell": 1}, "on_each_pair's_order": {"agree": 2, "disagree": 0, "too_close_to_tell": 1}, "mean_difference": 0.06, "mean_absolute_difference_as_percent_of_the_mean_size": 35.3, "mean_absolute_difference_in_changes_between_members_as_percent_of_their_mean_size": 38.1}, "rev-vdW-DF2 against r²SCAN+rVV10": {"on_each_member's_sign": {"agree": 2, "disagree": 0, "too_close_to_tell": 1}, "on_each_pair's_order": {"agree": 2, "disagree": 0, "too_close_to_tell": 1}, "mean_difference": 0.0233, "mean_absolute_difference_as_percent_of_the_mean_size": 25.5, "mean_absolute_difference_in_changes_between_members_as_percent_of_their_mean_size": 42.9}, "RPBE against r²SCAN+rVV10": {"on_each_member's_sign": {"agree": 2, "disagree": 0, "too_close_to_tell": 1}, "on_each_pair's_order": {"agree": 2, "disagree": 0, "too_close_to_tell": 1}, "mean_difference": 0.223, "mean_absolute_difference_as_percent_of_the_mean_size": 131.4, "mean_absolute_difference_in_changes_between_members_as_percent_of_their_mean_size": 61.9}}}, {"quantity": "the saddle's energy from the gas, in eV", "methods_and_checks": [{"for": ["(001)-2×1, at the two atoms of one dimer (bare C and bare C)"], "about": "Plane-wave PAW DFT on slabs in the DFT code, with no zero-point terms. A learned potential proposed the structures, r²SCAN+rVV10 converged them, and any other method is a single point on those. This sort of step missed our check against measurements. Against 3 measured activation energies of hydrides' and HCl's sticking on Si(001) and Ge(001), with zero-point terms added and the lowest of our mechanisms for each, r²SCAN+rVV10 was off by 0.33 eV on average (98% of their mean size), and too low in each. On the same structures the error was 0.26 eV (77%) in HSE06-D3(BJ), 0.21 eV (62%) in rev-vdW-DF2, 0.19 eV (57%) in RPBE. An apparent activation energy of sticking is only a rough measure of the saddle's energy from the gas. RPBE has no dispersion term, so can put a state that dispersion binds, as it does a large adsorbed molecule, far too high. The methods' agreement is therefore also counted without it. A value “on a cluster” is a hybrid's on the slab, corrected to the named method on a cluster that is cut from it, and so isn't independent of that hybrid's."}, {"for": ["(110), at two bonded surface atoms (bare C and bare C)", "(111), at two neighbouring top atoms (bare C and bare C)"], "about": "Plane-wave PAW DFT on slabs in the DFT code, with no zero-point terms. A learned potential proposed the structures, r²SCAN+rVV10 converged them, and any other method is a single point on those. This sort of step missed our check against measurements. Against 3 measured activation energies of hydrides' and HCl's sticking on Si(001) and Ge(001), with zero-point terms added and the lowest of our mechanisms for each, r²SCAN+rVV10 was off by 0.33 eV on average (98% of their mean size), and too low in each. On the same structures the error was 0.26 eV (77%) in HSE06-D3(BJ), 0.21 eV (62%) in rev-vdW-DF2, 0.19 eV (57%) in RPBE. An apparent activation energy of sticking is only a rough measure of the saddle's energy from the gas. RPBE has no dispersion term, so can put a state that dispersion binds, as it does a large adsorbed molecule, far too high. The methods' agreement is therefore also counted without it."}], "members": [{"member": "(001)-2×1, at the two atoms of one dimer (bare C and bare C)", "note": "Its own record lists a doubt.", "r²SCAN+rVV10": 0.01, "HSE06-D3(BJ)": 0.06, "rev-vdW-DF2": 0.06, "RPBE": 0.51}, {"member": "(110), at two bonded surface atoms (bare C and bare C)", "r²SCAN+rVV10": -0.02, "HSE06-D3(BJ)": 0.01, "rev-vdW-DF2": 0.05, "RPBE": 0.5}, {"member": "(111), at two neighbouring top atoms (bare C and bare C)", "note": "Its own record lists a doubt.", "r²SCAN+rVV10": -0.24, "HSE06-D3(BJ)": -0.26, "rev-vdW-DF2": -0.3, "RPBE": 0.17, "ωB97M-V": -0.17}], "agreement": {"margin": 0.03, "all methods but RPBE": {"on_each_member's_sign": {"agree": 1, "disagree": 0, "too_close_to_tell": 2}, "on_each_pair's_order": {"agree": 2, "disagree": 0, "too_close_to_tell": 1}}, "all methods": {"on_each_member's_sign": {"agree": 0, "disagree": 1, "too_close_to_tell": 2}, "on_each_pair's_order": {"agree": 2, "disagree": 0, "too_close_to_tell": 1}}, "HSE06-D3(BJ) against r²SCAN+rVV10": {"on_each_member's_sign": {"agree": 1, "disagree": 0, "too_close_to_tell": 2}, "on_each_pair's_order": {"agree": 2, "disagree": 0, "too_close_to_tell": 1}, "mean_difference": 0.02, "mean_absolute_difference_as_percent_of_the_mean_size": 37.0, "mean_absolute_difference_in_changes_between_members_as_percent_of_their_mean_size": 28.0}, "rev-vdW-DF2 against r²SCAN+rVV10": {"on_each_member's_sign": {"agree": 1, "disagree": 0, "too_close_to_tell": 2}, "on_each_pair's_order": {"agree": 2, "disagree": 0, "too_close_to_tell": 1}, "mean_difference": 0.02, "mean_absolute_difference_as_percent_of_the_mean_size": 66.7, "mean_absolute_difference_in_changes_between_members_as_percent_of_their_mean_size": 52.0}, "RPBE against r²SCAN+rVV10": {"on_each_member's_sign": {"agree": 0, "disagree": 1, "too_close_to_tell": 2}, "on_each_pair's_order": {"agree": 2, "disagree": 0, "too_close_to_tell": 1}, "mean_difference": 0.477, "mean_absolute_difference_as_percent_of_the_mean_size": 529.6, "mean_absolute_difference_in_changes_between_members_as_percent_of_their_mean_size": 44.0}}}, {"quantity": "the adsorption energy, in eV", "methods_and_checks": [{"for": ["(001)-2×1, at the two atoms of one dimer (bare C and bare C)"], "about": "Plane-wave PAW DFT on slabs in the DFT code, with no zero-point terms. A learned potential proposed the structures, r²SCAN+rVV10 converged them, and any other method is a single point on those. This sort of step missed our check against measurements. Against 3 measured activation energies of hydrides' and HCl's sticking on Si(001) and Ge(001), with zero-point terms added and the lowest of our mechanisms for each, r²SCAN+rVV10 was off by 0.33 eV on average (98% of their mean size), and too low in each. On the same structures the error was 0.26 eV (77%) in HSE06-D3(BJ), 0.21 eV (62%) in rev-vdW-DF2, 0.19 eV (57%) in RPBE. An apparent activation energy of sticking is only a rough measure of the saddle's energy from the gas. RPBE has no dispersion term, so can put a state that dispersion binds, as it does a large adsorbed molecule, far too high. The methods' agreement is therefore also counted without it. A value “on a cluster” is a hybrid's on the slab, corrected to the named method on a cluster that is cut from it, and so isn't independent of that hybrid's."}, {"for": ["(110), at two bonded surface atoms (bare C and bare C)", "(111), at two neighbouring top atoms (bare C and bare C)"], "about": "Plane-wave PAW DFT on slabs in the DFT code, with no zero-point terms. A learned potential proposed the structures, r²SCAN+rVV10 converged them, and any other method is a single point on those. This sort of step missed our check against measurements. Against 3 measured activation energies of hydrides' and HCl's sticking on Si(001) and Ge(001), with zero-point terms added and the lowest of our mechanisms for each, r²SCAN+rVV10 was off by 0.33 eV on average (98% of their mean size), and too low in each. On the same structures the error was 0.26 eV (77%) in HSE06-D3(BJ), 0.21 eV (62%) in rev-vdW-DF2, 0.19 eV (57%) in RPBE. An apparent activation energy of sticking is only a rough measure of the saddle's energy from the gas. RPBE has no dispersion term, so can put a state that dispersion binds, as it does a large adsorbed molecule, far too high. The methods' agreement is therefore also counted without it."}], "members": [{"member": "(001)-2×1, at the two atoms of one dimer (bare C and bare C)", "note": "Its own record lists a doubt.", "r²SCAN+rVV10": -0.23, "CCSD(T) on a cluster": -0.25, "HSE06-D3(BJ)": -0.27, "rev-vdW-DF2": -0.22, "RPBE": 0.09, "ωB97M-V on a cluster": -0.26}, {"member": "(110), at two bonded surface atoms (bare C and bare C)", "r²SCAN+rVV10": -0.26, "HSE06-D3(BJ)": -0.29, "rev-vdW-DF2": -0.25, "RPBE": 0.09}, {"member": "(111), at two neighbouring top atoms (bare C and bare C)", "note": "Its own record lists a doubt. The program warned of one of its states in rev-vdW-DF2 and RPBE.", "r²SCAN+rVV10": -0.27, "HSE06-D3(BJ)": -0.31, "rev-vdW-DF2": -0.28, "RPBE": 0.11, "ωB97M-V": -0.32}], "agreement": {"margin": 0.03, "all methods but CCSD(T) on a cluster and RPBE and ωB97M-V on a cluster": {"on_each_member's_sign": {"agree": 3, "disagree": 0}, "on_each_pair's_order": {"agree": 1, "disagree": 0, "too_close_to_tell": 2}}, "all methods": {"on_each_member's_sign": {"agree": 0, "disagree": 3}, "on_each_pair's_order": {"agree": 0, "disagree": 0, "too_close_to_tell": 3}}, "HSE06-D3(BJ) against r²SCAN+rVV10": {"on_each_member's_sign": {"agree": 3, "disagree": 0}, "on_each_pair's_order": {"agree": 1, "disagree": 0, "too_close_to_tell": 2}, "mean_difference": -0.0367, "mean_absolute_difference_as_percent_of_the_mean_size": 14.5, "mean_absolute_difference_in_changes_between_members_as_percent_of_their_mean_size": null}, "rev-vdW-DF2 against r²SCAN+rVV10": {"on_each_member's_sign": {"agree": 3, "disagree": 0}, "on_each_pair's_order": {"agree": 1, "disagree": 0, "too_close_to_tell": 2}, "mean_difference": 0.00333, "mean_absolute_difference_as_percent_of_the_mean_size": 3.9, "mean_absolute_difference_in_changes_between_members_as_percent_of_their_mean_size": null}, "RPBE against r²SCAN+rVV10": {"on_each_member's_sign": {"agree": 0, "disagree": 3}, "on_each_pair's_order": {"agree": 0, "disagree": 0, "too_close_to_tell": 3}, "mean_difference": 0.35, "mean_absolute_difference_as_percent_of_the_mean_size": 138.2, "mean_absolute_difference_in_changes_between_members_as_percent_of_their_mean_size": null}}}, {"quantity": "the reaction energy, in eV", "methods_and_checks": [{"for": ["(001)-2×1, at the two atoms of one dimer (bare C and bare C)"], "about": "Plane-wave PAW DFT on slabs in the DFT code, with no zero-point terms. A learned potential proposed the structures, r²SCAN+rVV10 converged them, and any other method is a single point on those. This sort of step missed our check against measurements. Against 3 measured activation energies of hydrides' and HCl's sticking on Si(001) and Ge(001), with zero-point terms added and the lowest of our mechanisms for each, r²SCAN+rVV10 was off by 0.33 eV on average (98% of their mean size), and too low in each. On the same structures the error was 0.26 eV (77%) in HSE06-D3(BJ), 0.21 eV (62%) in rev-vdW-DF2, 0.19 eV (57%) in RPBE. An apparent activation energy of sticking is only a rough measure of the saddle's energy from the gas. RPBE has no dispersion term, so can put a state that dispersion binds, as it does a large adsorbed molecule, far too high. The methods' agreement is therefore also counted without it. A value “on a cluster” is a hybrid's on the slab, corrected to the named method on a cluster that is cut from it, and so isn't independent of that hybrid's."}, {"for": ["(110), at two bonded surface atoms (bare C and bare C)", "(111), at two neighbouring top atoms (bare C and bare C)"], "about": "Plane-wave PAW DFT on slabs in the DFT code, with no zero-point terms. A learned potential proposed the structures, r²SCAN+rVV10 converged them, and any other method is a single point on those. This sort of step missed our check against measurements. Against 3 measured activation energies of hydrides' and HCl's sticking on Si(001) and Ge(001), with zero-point terms added and the lowest of our mechanisms for each, r²SCAN+rVV10 was off by 0.33 eV on average (98% of their mean size), and too low in each. On the same structures the error was 0.26 eV (77%) in HSE06-D3(BJ), 0.21 eV (62%) in rev-vdW-DF2, 0.19 eV (57%) in RPBE. An apparent activation energy of sticking is only a rough measure of the saddle's energy from the gas. RPBE has no dispersion term, so can put a state that dispersion binds, as it does a large adsorbed molecule, far too high. The methods' agreement is therefore also counted without it."}], "members": [{"member": "(001)-2×1, at the two atoms of one dimer (bare C and bare C)", "note": "Its own record lists a doubt.", "r²SCAN+rVV10": -3.21, "CCSD(T) on a cluster": -3.17, "HSE06-D3(BJ)": -3.39, "rev-vdW-DF2": -2.99, "RPBE": -2.24, "ωB97M-V on a cluster": -3.32}, {"member": "(110), at two bonded surface atoms (bare C and bare C)", "r²SCAN+rVV10": -2.34, "HSE06-D3(BJ)": -2.64, "rev-vdW-DF2": -2.27, "RPBE": -1.47}, {"member": "(111), at two neighbouring top atoms (bare C and bare C)", "note": "Its own record lists a doubt.", "r²SCAN+rVV10": -3.27, "HSE06-D3(BJ)": -3.6, "rev-vdW-DF2": -3.46, "RPBE": -2.53, "ωB97M-V": -3.83}], "agreement": {"margin": 0.03, "all methods but CCSD(T) on a cluster and RPBE and ωB97M-V on a cluster": {"on_each_member's_sign": {"agree": 3, "disagree": 0}, "on_each_pair's_order": {"agree": 3, "disagree": 0}}, "all methods": {"on_each_member's_sign": {"agree": 3, "disagree": 0}, "on_each_pair's_order": {"agree": 3, "disagree": 0}}, "HSE06-D3(BJ) against r²SCAN+rVV10": {"on_each_member's_sign": {"agree": 3, "disagree": 0}, "on_each_pair's_order": {"agree": 3, "disagree": 0}, "mean_difference": -0.27, "mean_absolute_difference_as_percent_of_the_mean_size": 9.2, "mean_absolute_difference_in_changes_between_members_as_percent_of_their_mean_size": 16.1}, "rev-vdW-DF2 against r²SCAN+rVV10": {"on_each_member's_sign": {"agree": 3, "disagree": 0}, "on_each_pair's_order": {"agree": 3, "disagree": 0}, "mean_difference": 0.0333, "mean_absolute_difference_as_percent_of_the_mean_size": 5.4, "mean_absolute_difference_in_changes_between_members_as_percent_of_their_mean_size": 44.1}, "RPBE against r²SCAN+rVV10": {"on_each_member's_sign": {"agree": 3, "disagree": 0}, "on_each_pair's_order": {"agree": 3, "disagree": 0}, "mean_difference": 0.86, "mean_absolute_difference_as_percent_of_the_mean_size": 29.3, "mean_absolute_difference_in_changes_between_members_as_percent_of_their_mean_size": 24.7}}}]}